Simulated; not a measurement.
{"formula": "NaLiHSiB3O8", "space_group": "P2_1/c", "property": "relaxed structure and ground state", "method": {"name": "r²SCAN", "program": "dft", "in_general": "The crystal is relaxed with density functional theory in a plane-wave PAW code, using r²SCAN, a meta-GGA functional, with spin. DFT starts from a learned potential's guess (PET-MAD or PET-OMat) where that lies near the starting structure, and from the starting structure too where the guess goes far. A few collinear magnetic orders are tried wherever a moment survives, and the relaxation keeps the starting symmetry unless such an order lowers it. All this is at 0 K, for perfectly ordered crystals, without zero-point energy, spin–orbit coupling, a Hubbard U or long-range dispersion forces."}, "structure": {"cell": {"a": 6.743, "b": 13.808, "c": 7.671, "beta": 124.17}, "sites": [["Na", "4e", 0.028, 0.0081, 0.2451], ["Li", "4e", 0.4587, 0.1994, 0.1296], ["H", "4e", 0.3108, 0.6146, 0.0522], ["Si", "4e", 0.0429, 0.7477, 0.706], ["B", "4e", 0.233, 0.1514, 0.6864], ["B", "4e", 0.3181, 0.6502, 0.5813], ["B", "4e", 0.464, 0.0055, 0.7155], ["O", "4e", 0.029, 0.1536, 0.7101], ["O", "4e", 0.1239, 0.6581, 0.3581], ["O", "4e", 0.1868, 0.222, 0.5235], ["O", "4e", 0.248, 0.0513, 0.6206], ["O", "4e", 0.2743, 0.7159, 0.7069], ["O", "4e", 0.3184, 0.5467, 0.644], ["O", "4e", 0.4537, 0.1734, 0.8844], ["O", "4e", 0.4679, 0.591, 0.1645]], "relaxed_in": "r²SCAN", "starting_structure": "a measured one from the Crystallography Open Database", "before_relaxation": {"space_group": "P2_1/c", "cell": {"a": 6.762, "b": 13.802, "c": 7.688, "beta": 124.09}, "sites": [["Na", "4e", 0.0267, 0.0094, 0.2456], ["Li", "4e", 0.462, 0.1995, 0.1383], ["H", "4e", 0.301, 0.6007, 0.064], ["Si", "4e", 0.0378, 0.7461, 0.7048], ["B", "4e", 0.2096, 0.1602, 0.6623], ["B", "4e", 0.308, 0.6507, 0.584], ["B", "4e", 0.471, 0.0022, 0.714], ["O", "4e", 0.0267, 0.1517, 0.7127], ["O", "4e", 0.115, 0.6584, 0.3491], ["O", "4e", 0.1843, 0.2241, 0.5105], ["O", "4e", 0.2543, 0.0506, 0.6239], ["O", "4e", 0.2673, 0.7182, 0.7102], ["O", "4e", 0.3154, 0.544, 0.648], ["O", "4e", 0.4511, 0.1725, 0.8802], ["O", "4e", 0.4701, 0.5949, 0.1638]]}}, "values": {"volume_Å3_per_atom": 9.85, "density_g_per_cm3": 2.47, "formation_energy_eV_per_atom": -2.513, "cohesive_energy_eV_per_atom": 5.91, "band_gap_eV": 6.02, "least_direct_gap_eV": 6.02, "magnetic_order": "none"}, "measured": ["Measured at 298 K: a = 6.762 Å, b = 13.802 Å, c = 7.688 Å and β = 124.09° (Whitfield et al., Acta Crystallographica B, 2007; COD 2102838). The relaxed volume is 0.6% smaller. In the measured cell, the relaxed fractional coordinates put every atom within 0.24 Å of its measured place."], "notes_on_the_results": {"notes": ["Relaxed NaLiHSiB₃O₈: space group P2_1/c, 60 atoms in the primitive cell, 9.85 Å³ per atom, 2.47 g/cm³", "Neighbours: Na has 6 O at 2.25 to 2.71 Å [2 more O at 3.21 to 3.27 Å]. Li has 4 O at 1.88 to 2.02 Å [LiO₄, with angles of 102, 105, 120 and 121°; 1 more O at 2.64 Å]. H has 1 O at 0.97 Å, and faces 1 O at 2.10 Å (O–H···O 174°). Si has 4 O (3 at 1.62 and 1 at 1.64 Å) [SiO₄ tetrahedron, angles 106 to 114°]. B1 and B2 have 4 O at 1.44 to 1.51 Å. B3 has 3 O (2 at 1.36 and 1 at 1.39 Å). O1 and O2 have 1 B at 1.46 to 1.49 Å, 1 Si at 1.62 to 1.64 Å (B–O–Si 124 to 128°) and 1 Na at 2.25 to 2.32 Å. O3 and O5 have 1 B at 1.47 Å, 1 Si at 1.62 Å (B–O–Si 135 to 136°) and 1 Li at 1.88 to 1.91 Å. O4 and O6 have 2 B at 1.36 to 1.51 Å (117 to 120° apart) and 2 Na at 2.46 to 2.71 Å. O7 has 2 B at 1.44 Å (121° apart) and 1 Li at 1.90 Å. O8 has 1 H at 0.97 Å, 1 B at 1.39 Å and 1 Li at 2.02 Å. The shortest Li–Si distance is 2.94 Å, Na–B 3.00 Å, Na–Si 3.46 Å, Na–Na 3.57 Å and Si–Si 3.84 Å.", "DFT ends in this structure both from the starting structure and from a learned potential's guess.", "Formation energy: −2.513 eV per atom, from bcc Na (space group Im-3m), bcc Li (space group Im-3m), H₂ molecules, Si (space group Fd-3m), α-rhombohedral B (space group R-3m) and O₂ molecules.", "Magnetism: no moments survive from a start with parallel spins.", "Band gap (r²SCAN): 6.02 eV, direct, at Γ."]}, "run_times": {"this_calculation": ["The learned potential PET-MAD, first guess at the structure, which DFT may not use (60 atoms): 22 s on 4 vCPUs (AMD EPYC).", "r²SCAN single point, 3 runs (60 atoms): from 12 s (18 k-points, spin-polarised) to 27 s (90 k-points) on 16 vCPUs, summing to 60 s.", "r²SCAN relaxation, 2 runs (60 atoms): 11 s (18 k-points, 5 steps) and 12 s (12 k-points, 7 steps) on 16 vCPUs (AMD EPYC).", "r²SCAN single point with band energies, 2 runs (60 atoms, 18 k-points): 15 s (bands at 7 k-points) and 29 s (bands at 72 k-points) on 16 vCPUs (AMD EPYC).", "Together these used 35 vCPU-minutes."]}}